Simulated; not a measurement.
{"formula": "GaSnAsO6", "space_group": "P-31c", "property": "spin–orbit splittings at the band edges", "method": {"name": "r²SCAN with spin–orbit coupling", "program": "dft", "known_error": "In our tests on 11 semiconductors with no atom heavier than tellurium, r²SCAN's split-off energies were typically 5% under the measured ones (in Carrier and Wei, arXiv:cond-mat/0403409), while its gaps are usually too narrow, and its spin splittings have had only one test against measurement (Sakano et al., arXiv:1205.3005)."}, "notes": ["The bands, and so the gap, were made self-consistent with spin–orbit coupling, with no atom moved.", "The crystal has an inversion, which with time reversal keeps every level twofold, so no band's spins are split.", "The remaining notes are on the crystal's structure and ground state.", "The gap of an oxide of Zn, Cd, In or tetravalent Sn in r²SCAN is often half the real one."], "structure": {"cell": {"a": 4.902, "c": 8.804}, "sites": [["Ga", "2c", "1/3", "2/3", 0.25], ["Sn", "2b", 0, 0, 0], ["As", "2d", "2/3", "1/3", 0.25], ["O", "12i", 0.0189, 0.3615, 0.6336]], "relaxed_in": "r²SCAN", "starting_structure": "a calculated one from the Alexandria database"}, "values": {"r²SCAN_gap_without_the_coupling_eV": 1.98, "r²SCAN_gap_with_the_coupling_eV": 1.99, "valence_top_at": "M", "conduction_bottom_at": "Γ", "valence_spin_splitting_meV": 0, "valence_spin_splitting_coefficient_α_eV_Å": 0, "conduction_spin_splitting_meV": 0, "conduction_spin_splitting_coefficient_α_eV_Å": 0}, "ground_state": {"method": "r²SCAN", "program": "dft", "energy_above_hull_meV_per_atom": 31, "magnetic_order": "none"}, "notes_on_the_results": {"notes": ["Without the coupling, neither edge is a threefold level that lies clear of the other bands, so no split-off energy is given."]}, "run_times": {"this_property": ["r²SCAN+SOC single point with band energies (18 atoms, 75 k-points, with a search for the band edges over many further k-points): 12 s on 16 vCPUs (AMD EPYC)."]}}